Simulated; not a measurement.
{"series": "On MnCl₂(10-14), one Mn atom takes one Me₂amd after another", "what_changes": "their number", "about": "These values are gathered from the members' own records, and the series may have further members that aren't given here. A pair of members is compared in the methods that have both. The methods disagree on it if two put it in opposite orders, each by more than any stated margin, and it's otherwise too close to tell if one is within that margin. Signs are counted likewise. A percentage is null where the mean size is within the margin. Agreement between methods doesn't show that they're right.", "quantities": [{"quantity": "the energy to take up the last ligand from its acid, in eV", "methods_and_checks": ["A model of a step in thermal atomic layer etching. Materials and reagents are varied systematically, so this pair needn't be a known or workable etch. Each value is the energy of its equation's right side less the left, so a large positive one is a very unfavourable step. What isn't in square brackets is a gas. Each gas is the one written molecule, though some would condense or form dimers, as those of Al and Ga do strongly. Plane-wave PAW DFT, with no zero-point terms. Learned potentials proposed the structures, r²SCAN+rVV10 converged them, and any other method is a single point on those. RPBE has no dispersion term, so can put a state that dispersion binds, as it does a large adsorbed molecule, far too high. This sort missed our check against the temperatures at which chlorosilanes and TiCl₄ begin to etch fluoride powders, which tests only an order. Over 17 cases, the energy of an atom's whole removal from one flat face in r²SCAN+rVV10 put 28 of 38 like pairs (74%) in the measured order, where the mark was 75% and chance gives 50%. Those cases rest on seven slabs, and no other ligand or sort of surface was tested. With two or more ligands on the atom, one search alone can miss a far lower form. "], "members": [{"member": "1", "note": "[surface] + H(Me₂amd) → [Mn with 1 Me₂amd] + HCl. Me₂amd is N,N'-dimethylacetamidinate.", "r²SCAN+rVV10": 0.45, "HSE06-D3(BJ)": 0.5, "rev-vdW-DF2": 0.41, "RPBE": 0.95, "ωB97M-V": 0.42}, {"member": "2", "note": "[Mn with 1 Me₂amd] + H(Me₂amd) → [Mn with 2 Me₂amd] + HCl. Me₂amd is N,N'-dimethylacetamidinate.", "r²SCAN+rVV10": 0.55, "HSE06-D3(BJ)": 0.62, "rev-vdW-DF2": 0.51, "RPBE": 1.3, "ωB97M-V": 0.49}], "agreement": {"margin": 0.03, "all methods but RPBE": {"on_each_member's_sign": {"agree": 2, "disagree": 0}, "on_each_pair's_order": {"agree": 1, "disagree": 0}}, "all methods": {"on_each_member's_sign": {"agree": 2, "disagree": 0}, "on_each_pair's_order": {"agree": 1, "disagree": 0}}, "HSE06-D3(BJ) against r²SCAN+rVV10": {"on_each_member's_sign": {"agree": 2, "disagree": 0}, "on_each_pair's_order": {"agree": 1, "disagree": 0}, "mean_difference": 0.06, "mean_absolute_difference_as_percent_of_the_mean_size": 12.0, "mean_absolute_difference_in_changes_between_members_as_percent_of_their_mean_size": 20.0}, "rev-vdW-DF2 against r²SCAN+rVV10": {"on_each_member's_sign": {"agree": 2, "disagree": 0}, "on_each_pair's_order": {"agree": 1, "disagree": 0}, "mean_difference": -0.04, "mean_absolute_difference_as_percent_of_the_mean_size": 8.0, "mean_absolute_difference_in_changes_between_members_as_percent_of_their_mean_size": 0.0}, "ωB97M-V against r²SCAN+rVV10": {"on_each_member's_sign": {"agree": 2, "disagree": 0}, "on_each_pair's_order": {"agree": 1, "disagree": 0}, "mean_difference": -0.045, "mean_absolute_difference_as_percent_of_the_mean_size": 9.0, "mean_absolute_difference_in_changes_between_members_as_percent_of_their_mean_size": 30.0}, "RPBE against r²SCAN+rVV10": {"on_each_member's_sign": {"agree": 2, "disagree": 0}, "on_each_pair's_order": {"agree": 1, "disagree": 0}, "mean_difference": 0.625, "mean_absolute_difference_as_percent_of_the_mean_size": 125.0, "mean_absolute_difference_in_changes_between_members_as_percent_of_their_mean_size": 250.0}}}, {"quantity": "the energy for the atom to leave with its ligands, in eV", "methods_and_checks": ["A model of a step in thermal atomic layer etching. Materials and reagents are varied systematically, so this pair needn't be a known or workable etch. Each value is the energy of its equation's right side less the left, so a large positive one is a very unfavourable step. What isn't in square brackets is a gas. Each gas is the one written molecule, though some would condense or form dimers, as those of Al and Ga do strongly. Plane-wave PAW DFT, with no zero-point terms. Learned potentials proposed the structures, r²SCAN+rVV10 converged them, and any other method is a single point on those. RPBE has no dispersion term, so can put a state that dispersion binds, as it does a large adsorbed molecule, far too high. This sort missed our check against the temperatures at which chlorosilanes and TiCl₄ begin to etch fluoride powders, which tests only an order. Over 17 cases, the energy of an atom's whole removal from one flat face in r²SCAN+rVV10 put 28 of 38 like pairs (74%) in the measured order, where the mark was 75% and chance gives 50%. Those cases rest on seven slabs, and no other ligand or sort of surface was tested. With two or more ligands on the atom, one search alone can miss a far lower form. "], "members": [{"member": "1", "note": "[Mn with 1 Me₂amd] → [vacancy] + MnCl(Me₂amd).", "r²SCAN+rVV10": 2.73, "HSE06-D3(BJ)": 2.89, "rev-vdW-DF2": 2.26, "RPBE": 0.62, "ωB97M-V": 3.02}, {"member": "2", "note": "[Mn with 2 Me₂amd] → [vacancy] + Mn(Me₂amd)₂.", "r²SCAN+rVV10": 2.86, "HSE06-D3(BJ)": 2.98, "rev-vdW-DF2": 2.4, "RPBE": 0.13, "ωB97M-V": 3.22}], "agreement": {"margin": 0.03, "all methods but RPBE": {"on_each_member's_sign": {"agree": 2, "disagree": 0}, "on_each_pair's_order": {"agree": 1, "disagree": 0}}, "all methods": {"on_each_member's_sign": {"agree": 2, "disagree": 0}, "on_each_pair's_order": {"agree": 0, "disagree": 1}}, "HSE06-D3(BJ) against r²SCAN+rVV10": {"on_each_member's_sign": {"agree": 2, "disagree": 0}, "on_each_pair's_order": {"agree": 1, "disagree": 0}, "mean_difference": 0.14, "mean_absolute_difference_as_percent_of_the_mean_size": 5.0, "mean_absolute_difference_in_changes_between_members_as_percent_of_their_mean_size": 30.8}, "rev-vdW-DF2 against r²SCAN+rVV10": {"on_each_member's_sign": {"agree": 2, "disagree": 0}, "on_each_pair's_order": {"agree": 1, "disagree": 0}, "mean_difference": -0.465, "mean_absolute_difference_as_percent_of_the_mean_size": 16.6, "mean_absolute_difference_in_changes_between_members_as_percent_of_their_mean_size": 7.7}, "ωB97M-V against r²SCAN+rVV10": {"on_each_member's_sign": {"agree": 2, "disagree": 0}, "on_each_pair's_order": {"agree": 1, "disagree": 0}, "mean_difference": 0.325, "mean_absolute_difference_as_percent_of_the_mean_size": 11.6, "mean_absolute_difference_in_changes_between_members_as_percent_of_their_mean_size": 53.8}, "RPBE against r²SCAN+rVV10": {"on_each_member's_sign": {"agree": 2, "disagree": 0}, "on_each_pair's_order": {"agree": 0, "disagree": 1}, "mean_difference": -2.42, "mean_absolute_difference_as_percent_of_the_mean_size": 86.6, "mean_absolute_difference_in_changes_between_members_as_percent_of_their_mean_size": 476.9}}}, {"quantity": "the energy of the whole removal from this site, in eV", "methods_and_checks": ["A model of a step in thermal atomic layer etching. Materials and reagents are varied systematically, so this pair needn't be a known or workable etch. Each value is the energy of its equation's right side less the left, so a large positive one is a very unfavourable step. What isn't in square brackets is a gas. Each gas is the one written molecule, though some would condense or form dimers, as those of Al and Ga do strongly. Plane-wave PAW DFT, with no zero-point terms. Learned potentials proposed the structures, r²SCAN+rVV10 converged them, and any other method is a single point on those. RPBE has no dispersion term, so can put a state that dispersion binds, as it does a large adsorbed molecule, far too high. This sort missed our check against the temperatures at which chlorosilanes and TiCl₄ begin to etch fluoride powders, which tests only an order. Over 17 cases, the energy of an atom's whole removal from one flat face in r²SCAN+rVV10 put 28 of 38 like pairs (74%) in the measured order, where the mark was 75% and chance gives 50%. Those cases rest on seven slabs, and no other ligand or sort of surface was tested. With two or more ligands on the atom, one search alone can miss a far lower form. "], "members": [{"member": "1", "note": "[surface] + H(Me₂amd) → [vacancy] + MnCl(Me₂amd) + HCl.", "r²SCAN+rVV10": 3.19, "HSE06-D3(BJ)": 3.39, "rev-vdW-DF2": 2.67, "RPBE": 1.57, "ωB97M-V": 3.43}, {"member": "2", "note": "[surface] + 2 H(Me₂amd) → [vacancy] + Mn(Me₂amd)₂ + 2 HCl.", "r²SCAN+rVV10": 3.86, "HSE06-D3(BJ)": 4.09, "rev-vdW-DF2": 3.32, "RPBE": 2.38, "ωB97M-V": 4.13}], "agreement": {"margin": 0.03, "all methods but RPBE": {"on_each_member's_sign": {"agree": 2, "disagree": 0}, "on_each_pair's_order": {"agree": 1, "disagree": 0}}, "all methods": {"on_each_member's_sign": {"agree": 2, "disagree": 0}, "on_each_pair's_order": {"agree": 1, "disagree": 0}}, "HSE06-D3(BJ) against r²SCAN+rVV10": {"on_each_member's_sign": {"agree": 2, "disagree": 0}, "on_each_pair's_order": {"agree": 1, "disagree": 0}, "mean_difference": 0.215, "mean_absolute_difference_as_percent_of_the_mean_size": 6.1, "mean_absolute_difference_in_changes_between_members_as_percent_of_their_mean_size": 4.5}, "rev-vdW-DF2 against r²SCAN+rVV10": {"on_each_member's_sign": {"agree": 2, "disagree": 0}, "on_each_pair's_order": {"agree": 1, "disagree": 0}, "mean_difference": -0.53, "mean_absolute_difference_as_percent_of_the_mean_size": 15.0, "mean_absolute_difference_in_changes_between_members_as_percent_of_their_mean_size": 3.0}, "ωB97M-V against r²SCAN+rVV10": {"on_each_member's_sign": {"agree": 2, "disagree": 0}, "on_each_pair's_order": {"agree": 1, "disagree": 0}, "mean_difference": 0.255, "mean_absolute_difference_as_percent_of_the_mean_size": 7.2, "mean_absolute_difference_in_changes_between_members_as_percent_of_their_mean_size": 4.5}, "RPBE against r²SCAN+rVV10": {"on_each_member's_sign": {"agree": 2, "disagree": 0}, "on_each_pair's_order": {"agree": 1, "disagree": 0}, "mean_difference": -1.55, "mean_absolute_difference_as_percent_of_the_mean_size": 44.0, "mean_absolute_difference_in_changes_between_members_as_percent_of_their_mean_size": 20.9}}}, {"quantity": "the energy of the whole removal from the bulk crystal, in eV", "methods_and_checks": ["A model of a step in thermal atomic layer etching. Materials and reagents are varied systematically, so this pair needn't be a known or workable etch. Each value is the energy of its equation's right side less the left, so a large positive one is a very unfavourable step. What isn't in square brackets is a gas. Each gas is the one written molecule, though some would condense or form dimers, as those of Al and Ga do strongly. Plane-wave PAW DFT, with no zero-point terms. Learned potentials proposed the structures, r²SCAN+rVV10 converged them, and any other method is a single point on those. RPBE has no dispersion term, so can put a state that dispersion binds, as it does a large adsorbed molecule, far too high. This sort missed our check against the temperatures at which chlorosilanes and TiCl₄ begin to etch fluoride powders, which tests only an order. Over 17 cases, the energy of an atom's whole removal from one flat face in r²SCAN+rVV10 put 28 of 38 like pairs (74%) in the measured order, where the mark was 75% and chance gives 50%. Those cases rest on seven slabs, and no other ligand or sort of surface was tested. With two or more ligands on the atom, one search alone can miss a far lower form. "], "members": [{"member": "1", "note": "[Mn's share of the crystal] + H(Me₂amd) → MnCl(Me₂amd) + HCl.", "r²SCAN+rVV10": 2.67, "HSE06-D3(BJ)": 2.79, "rev-vdW-DF2": 2.26, "RPBE": 1.36, "ωB97M-V": 2.82}, {"member": "2", "note": "[Mn's share of the crystal] + 2 H(Me₂amd) → Mn(Me₂amd)₂ + 2 HCl.", "r²SCAN+rVV10": 3.35, "HSE06-D3(BJ)": 3.49, "rev-vdW-DF2": 2.91, "RPBE": 2.17, "ωB97M-V": 3.51}], "agreement": {"margin": 0.03, "all methods but RPBE": {"on_each_member's_sign": {"agree": 2, "disagree": 0}, "on_each_pair's_order": {"agree": 1, "disagree": 0}}, "all methods": {"on_each_member's_sign": {"agree": 2, "disagree": 0}, "on_each_pair's_order": {"agree": 1, "disagree": 0}}, "HSE06-D3(BJ) against r²SCAN+rVV10": {"on_each_member's_sign": {"agree": 2, "disagree": 0}, "on_each_pair's_order": {"agree": 1, "disagree": 0}, "mean_difference": 0.13, "mean_absolute_difference_as_percent_of_the_mean_size": 4.3, "mean_absolute_difference_in_changes_between_members_as_percent_of_their_mean_size": 2.9}, "rev-vdW-DF2 against r²SCAN+rVV10": {"on_each_member's_sign": {"agree": 2, "disagree": 0}, "on_each_pair's_order": {"agree": 1, "disagree": 0}, "mean_difference": -0.425, "mean_absolute_difference_as_percent_of_the_mean_size": 14.1, "mean_absolute_difference_in_changes_between_members_as_percent_of_their_mean_size": 4.4}, "ωB97M-V against r²SCAN+rVV10": {"on_each_member's_sign": {"agree": 2, "disagree": 0}, "on_each_pair's_order": {"agree": 1, "disagree": 0}, "mean_difference": 0.155, "mean_absolute_difference_as_percent_of_the_mean_size": 5.1, "mean_absolute_difference_in_changes_between_members_as_percent_of_their_mean_size": 1.5}, "RPBE against r²SCAN+rVV10": {"on_each_member's_sign": {"agree": 2, "disagree": 0}, "on_each_pair's_order": {"agree": 1, "disagree": 0}, "mean_difference": -1.25, "mean_absolute_difference_as_percent_of_the_mean_size": 41.4, "mean_absolute_difference_in_changes_between_members_as_percent_of_their_mean_size": 19.1}}}]}